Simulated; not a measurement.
{"formula": "Sc2TiCo5Si2", "space_group": "P4/mbm", "property": "magnetic ground state among collinear orders", "method": {"name": "r²SCAN", "program": "dft", "known_error": "On metals of V to Ni other than oxides and halides in our tests, it told rightly whether a magnet has a net moment or is an antiferromagnet in 82 of 96, made strong magnets' net moments 14% too large on average, and gave moments to 13 of 22 that have no magnetic order. Its competing phases and elements may have used any of our builds. Put on one zero, their energies agreed within 0.13 meV per atom in nine of ten, but about one magnetic run in fifty ended in another state."}, "notes": ["The moments are spins alone, and a site's is that within a sphere whose radius is about 0.4 of its atom's shortest bond.", "A label such as Co1 counts that element's sites, in the structure's order.", "The polarisation is averaged over about 0.1 eV.", "Moments that are too large can reverse the polarisation's sign, as they do in iron.", "r²SCAN puts the magnetic metals Cr, Fe and Co too low in energy beside many of their compounds, so one that has been made can seem unstable, most of all where that element is among its competing phases.", "In our tests r²SCAN made most magnetic metals' net moments too large, a few by over half. A weak moment can be several times too large, and even a large one may not be real."], "caution": "Some of these results are doubtful; see the notes after them.", "structure": {"cell": {"a": 9.293, "c": 3.101}, "sites": [["Sc", "4g", 0.1737, 0.6737, 0], ["Ti", "2a", 0, 0, 0], ["Co", "2c", 0, 0.5, 0.5], ["Co", "8j", 0.0636, 0.2082, 0.5], ["Si", "4g", 0.3746, 0.8746, 0]], "relaxed_in": "r²SCAN", "starting_structure": "a calculated one from the Alexandria database"}, "values": {"magnetic_order": "ferromagnetic", "kind_of_order_is_decided_in_this_method": true, "net_moment_μB_per_formula_unit": 3.0, "magnetisation_T": 0.26, "site_moments_μB": {"Sc": -0.21, "Ti": -0.34, "Co1": 0.84, "Co2": 1.05, "Si": -0.04}, "spin_polarisation_at_fermi_level_percent": 91, "list_of_orders": [{"order": "parallel spins", "energy_meV_per_magnetic_atom": 0}, {"order": "spins opposed in none of the Co1–Co2 pairs at 2.78 Å, none of the Co2–Co2 pairs at 2.86 Å, none at 3.00 Å and half of the Co1–Co1 pairs at 3.10 Å", "energy_meV_per_magnetic_atom": 26}, {"order": "spins opposed in all of the Co1–Co2 pairs at 2.78 Å, all of the Co2–Co2 pairs at 2.86 Å, none at 3.00 Å and none of the Co1–Co1 pairs at 3.10 Å", "energy_meV_per_magnetic_atom": 54}]}, "ground_state": {"method": "r²SCAN", "program": "dft", "energy_above_hull_meV_per_atom": 98}, "notes_on_the_results": {"notes": ["By their coarse meshes of k-points, the list's energies can be several meV off.", "The opposed moments on Ti are too small to count in the order's name, and over 0.5 μB they would make it ferrimagnetic.", "This is the lowest state found from 13 collinear starts. The list's distances and energies, per Co, are from rougher runs with fewer k-points, on the structure relaxed from parallel spins. With the two compared states relaxed and with the full k-points, the best other state of short period (spins opposed in all of the Co2–Co2 pairs at 2.86 Å and all at 3.00 Å) lies 38 meV per Co higher. An order that turns over less often, as with two layers up and two down, or unevenly, as with one spin in four, lies closer to parallel spins, at +25 meV per Co with the full k-points, but isn't counted as the best other state. The list leaves out further states, from +54 up.", "The best other state has relaxed into a structure that differs from the ground state's by a strain of up to 4.2% and shifts of up to 0.06 Å. A start with parallel spins that is relaxed from there reaches no clearly lower form.", "The minority spin has a gap of 0.37 eV, with the Fermi level within 0.05 eV of its lower edge."]}}